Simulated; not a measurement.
{"formula": "KTlZrS3", "space_group": "P2_1/m", "property": "Bader charges", "method": {"name": "r²SCAN+rVV10, with Bader's analysis of the density", "program": "our DFT code", "known_error": "In our tests on over 100 crystals, our DFT code's and VASP's mean charges of an element differed by 0.01 e in the median, and by about 0.3 e at most, in perchlorates, where our DFT code's match a calculation with all the electrons."}, "notes": ["Sites are numbered by element in the order of the structure's list, and are given only where an element's atoms differ by 0.05 e or more.", "A Bader charge is not an oxidation state: in a salt it's usually smaller, and in an alloy it also counts how the atoms share the space.", "Our own script averages the atoms' charges, and gives any maximum of the density on a bond between two like atoms of a non-metal or metalloid to those atoms.", "The values leave out spin–orbit coupling.", "The remaining notes are on the crystal's structure and ground state.", "The gap in r²SCAN+rVV10 is typically 20 to 30% too narrow, by our tests."], "values": {"mean_charges_e": {"K": 0.81, "Tl": 0.58, "Zr": 2.19, "S": -1.19}, "charges_of_unlike_sites_e": {"S1": -1.19, "S2": -1.24, "S3": -1.15}, "mean_basin_volumes_Å3": {"K": 20.6, "Tl": 28.0, "Zr": 12.8, "S": 29.6}}, "structure": {"cell": {"a": 7.824, "b": 3.808, "c": 10.148, "beta": 96.46}, "sites": [["K", "2e", 0.2452, 0.25, 0.4729], ["Tl", "2e", 0.9502, 0.25, 0.8497], ["Zr", "2e", 0.5887, 0.25, 0.1703], ["S", "2e", 0.3161, 0.25, 0.9819], ["S", "2e", 0.5515, 0.25, 0.7073], ["S", "2e", 0.8679, 0.25, 0.3083]], "relaxed_in": "r²SCAN+rVV10", "starting_structure": "a calculated one, made by putting other elements into a structure from the Materials Project or the Crystallography Open Database and relaxing it with the learned potential PET-OMat"}, "ground_state": {"method": "r²SCAN+rVV10", "program": "our DFT code", "energy_above_hull_meV_per_atom": 0, "magnetic_order": "none"}, "run_times": {"this_property": ["Our DFT code, r²SCAN+rVV10 single point with Bader charges (12 atoms, 120 k-points): 10 s on 16 vCPUs (Intel Xeon)."]}}